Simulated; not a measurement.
{"material": "amorphous Na₂Si₂O₅", "defect": "V in place of Si", "method": "These results are calculated by density functional theory, in the hybrid HSE06 unless a key names another functional. The film is modelled by 6 periodic cells, with no surface, which were chosen from 8 for a low energy, a wide gap and few dangling bonds. First the learned potential PET-MAD-S 1.6 quenched them from the melt at about 70 K/ps, with springs to keep hot anions from pairing. r²SCAN then aged each by keeping whichever of over 100 local disturbances lowered it, and r²SCAN+rVV10 relaxed it to zero stress. Plain r²SCAN then relaxed its atoms once more. Each site is a random Si atom of a cell. The film only relaxes about the defect, and isn't melted or annealed with it, so an impurity that was there during growth may be bonded otherwise. Our plane-wave PAW DFT code relaxed each charge at fixed volume and spin, first in r²SCAN (500 eV) from distorted starts and from the neighbouring charges' structures, and then in HSE06 (450 eV) from the best of those, at the k-point (¼, ¼, ¼), with Γ too for the band edges. Spin–orbit coupling and zero-point motion are left out. Charged cells have Kumagai and Oba's correction, and vertical levels that of Gake et al., both in our own code, with the film's dielectric constants from perturbation theory in r²SCAN, at Γ in one to three of its cells.", "known_error": "In our tests, mostly on vacancies, H and main-group guests in oxides and nitrides, a site's thermodynamic level in HSE06 moved by 0.05 eV in VASP at the same structures (root mean square), by 0.2 in a cell four times as large, and by 0.2 with 60% more starts, which moved a mean of six sites by 0.1. Most hardly moved, and a few by 1 eV or more. Those starts moved HSE06's vertical levels by 0.4 eV, and formation energies in both HSE06 and r²SCAN by 0.2, apart from two sites in Si₃N₄. Where we compared them, HSE06's gaps of such cells lay from about 1.5 eV under measured ones (SiO₂ and AlN) to about 1 over (Nb₂O₅), so whether a level near an edge is in a real film's gap isn't settled.", "check_against_measurements": "In HSE06, eleven vertical levels in amorphous oxides were 0.9 eV from measured absorption, photoemission and detrapping energies (root mean square), which misses our bar of 0.6, though an absorption also has the attraction that these leave out. The error in a change was 1.2 eV, against 2.1 for predicting none. HSE06's thermodynamic levels in two silicate glasses failed against redox potentials in melts: under 80% of pairs were in order, and changes were worse than predicting none. A melt compensates each charge and these cells don't, and the errors follow the defect's charge, by about 1 eV for each unit.", "warnings": ["Some of these results are doubtful; see the notes after them."], "definitions": "A level is the Fermi level at which two relaxed charges are equal in energy, whatever barrier lies between them. A vertical level keeps the atoms of its first charge, and has no attraction between electron and hole. Each method's edges are its own highest filled and lowest empty levels of the same cell with nothing added. They can be tail states, and they and the film's own traps can lie on the miscoordinated atoms that a fast quench leaves. U is the level at which a charge gains an electron less that at which it loses one. It is given only at sites where every carrier is on or beside the defect, and the spin on the V changes in both steps with no bond between anions made or broken, so its mean needn't be the difference of the mean levels. A carrier counts as spread if under about half of it lies in a sphere of 15 atoms' volume. So small a cell can't hold a shallow, hydrogen-like state. A state with no unpaired electron is spin-restricted. Each method has its own state of each charge, which is the lowest that it found, except that one with a spread carrier has to be 0.7 eV lower to count, and one with a carrier trapped elsewhere 0.5 eV. Charges that weren't tried can be lower, as the film itself can trap further carriers. A bond is any contact within 0.45 Å of the covalent radii's sum that no third atom bridges at over 80°. Formation energies have the Fermi level at the method's own valence edge, and exchange atoms with bcc V and Si. They leave out what the glass itself gained, where undoing the defect shows a gain. If the V held all the change, its formal valence would be the charge plus 4. An atom's spin or share is that in its Voronoi cell.", "charges_tried": ["+1", "0", "−1", "−2"], "site": "4 of 6", "place_angstrom": [3.84, 11.02, 3.31], "bonds_of_the_Si_that_was_there_in_r2scan": "O at 1.57, O at 1.65, O at 1.65, O at 1.66 Å", "the_host_cells_atoms_by_number_of_bonds_in_r2scan": {"Na": {"3": 2, "4": 4, "5": 11, "6": 4, "7": 3}, "O": {"2": 6, "3": 26, "4": 25, "5": 3}, "Si": {"4": 23, "5": 1}}, "structure_before_relaxing_made_from_the_r2scan_host": {"lattice_angstrom": [[11.979, -0.107, 0.102], [-0.11, 11.663, -0.756], [0.1, -0.754, 10.701]], "positions_angstrom": {"Na1": [10.06, 8.78, 4.88], "Na2": [3.01, 3.9, 7.26], "Na3": [8.87, 1.45, 6.38], "Na4": [2.79, -0.72, 6.94], "Na5": [0.81, 0.96, 9.03], "Na6": [0.35, 2.75, 1.32], "Na7": [8.26, 4.17, 7.59], "Na8": [4.36, 3.99, 1.01], "Na9": [5.95, 9.19, 5.97], "Na10": [5.93, 3.46, 3.63], "Na11": [4.58, 9.47, 8.42], "Na12": [6.23, 9.68, 1.9], "Na13": [5.85, 2.31, 6.67], "Na14": [-0.14, 7.69, 1.16], "Na15": [5.5, 5.45, 6.14], "Na16": [10.51, 7.25, 8.48], "Na17": [10.69, 4.93, 2.88], "Na18": [8.75, 2.42, 1.41], "Na19": [1.35, 10.47, -0.29], "Na20": [11.74, 0.45, 2.73], "Na21": [11.02, 4.67, 9.72], "Na22": [2.39, 4.93, 2.98], "Na23": [3.9, 8.23, 4.08], "Na24": [8.61, 9.91, 6.82], "O25": [7.21, 0.75, 10.57], "O26": [9.81, 11.14, 5.2], "O27": [2.82, 2.3, 9.33], "O28": [6.65, 10.34, 8.09], "O29": [8.81, 7.08, 3.24], "O30": [7.63, 1.98, 8.19], "O31": [7.61, 3.11, 5.49], "O32": [0.32, 2.95, 9.92], "O33": [3.77, 0.68, 5.04], "O34": [5.17, 1.22, 8.88], "O35": [2.49, 10.08, 3.59], "O36": [5.2, 4.11, 7.92], "O37": [1.27, 9.04, 7.24], "O38": [7.43, 10.7, -0.05], "O39": [3.94, -0.12, 2.51], "O40": [5.6, 7.64, 9.91], "O41": [11.76, 10.46, 8.97], "O42": [-0.06, 2.94, 3.5], "O43": [8.32, 3.89, 3.02], "O44": [3.04, -0.36, 9.18], "O45": [4.33, 3.3, 5.3], "O46": [4.82, 5.25, 2.79], "O47": [2.55, 6.84, 7.8], "O48": [1.67, 0.9, 1.46], "O49": [9.1, 10.98, 8.84], "O50": [0.27, 8.79, 4.18], "O51": [10.59, 8.97, 7.1], "O52": [7.96, 8.37, 5.36], "O53": [8.16, 7.83, 9.18], "O54": [2.13, 4.8, 9.23], "O55": [4.75, 5.17, 10.37], "O56": [0.64, 6.38, 3.09], "O57": [6.32, 3.17, 10.19], "O58": [0.54, 9.81, 1.71], "O59": [1.88, 2.41, 5.31], "O60": [11.37, 6.59, 5.56], "O61": [3.71, 8.85, 6.36], "O62": [6.17, 7.38, 3.71], "O63": [8.19, 8.51, 1.17], "O64": [10.05, 9.18, 10.45], "O65": [0.26, 4.26, 5.9], "O66": [2.0, 7.21, 5.28], "O67": [9.77, 6.29, 0.89], "O68": [10.52, 0.94, 0.97], "O69": [7.03, 6.24, 1.5], "O70": [6.13, 7.31, 7.34], "O71": [2.17, 4.29, 0.93], "O72": [7.05, 5.53, 9.14], "O73": [5.1, 10.18, 3.71], "O74": [2.99, 7.13, 10.35], "O75": [0.46, 6.87, 9.61], "O76": [10.3, 5.19, 7.61], "O77": [9.89, 4.49, 5.06], "O78": [3.38, 2.36, 3.03], "O79": [4.04, 1.73, 0.57], "O80": [4.74, 7.66, 1.61], "O81": [12.28, -0.51, 7.29], "O82": [11.4, 1.66, 6.0], "O83": [7.55, 5.63, 5.01], "O84": [12.2, 11.25, 3.94], "Si85": [6.73, 7.11, 8.76], "Si86": [8.43, 9.39, -0.15], "Si87": [4.41, 7.48, 0.02], "Si88": [3.35, 2.24, 4.68], "Si89": [1.92, 6.42, 9.26], "Si90": [0.32, 2.86, 5.03], "Si91": [3.16, 1.19, 1.85], "Si92": [6.64, 1.77, 9.39], "Si93": [8.52, 6.92, 1.62], "Si94": [10.92, 5.12, 6.16], "Si95": [1.83, 3.43, 10.12], "Si96": [8.35, 4.19, 4.58], "Si97": [3.75, 0.97, 9.65], "Si98": [0.58, 7.19, 4.44], "Si99": [5.8, 4.47, 9.32], "Si100": [2.41, 8.01, 6.68], "Si101": [11.39, 0.02, 5.98], "Si102": [7.5, 10.91, 9.28], "Si103": [10.37, 10.7, 9.85], "Si104": [5.69, 6.5, 2.39], "Si105": [7.66, 7.16, 4.43], "Si106": [11.87, 9.79, 7.44], "Si107": [0.89, 9.98, 3.22], "V108": [3.84, 11.02, 3.31]}}, "gap_in_hse06_ev": 5.27, "gap_in_r2scan_ev": 4.22, "levels": [{"charges": "+1/0", "above_valence_edge_in_hse06_ev": 1.74, "below_conduction_edge_in_hse06_ev": 3.53, "above_valence_edge_in_r2scan_ev": 1.32}, {"charges": "0/−1", "above_valence_edge_in_hse06_ev": 3.85, "below_conduction_edge_in_hse06_ev": 1.42, "above_valence_edge_in_r2scan_ev": 3.26}, {"charges": "−1/−2", "above_valence_edge_in_hse06_ev": 5.83, "below_conduction_edge_in_hse06_ev": -0.56, "above_valence_edge_in_r2scan_ev": 4.87, "notes_on_hse06": ["Here it lies above the conduction edge, so charge −2 is at best metastable."]}], "vertical_levels": [{"from_charge": "+1", "to_charge": "0", "above_valence_edge_in_hse06_ev": 3.39, "below_conduction_edge_in_hse06_ev": 1.87}, {"from_charge": "0", "to_charge": "+1", "above_valence_edge_in_hse06_ev": 0.14, "below_conduction_edge_in_hse06_ev": 5.13}, {"from_charge": "0", "to_charge": "−1", "above_valence_edge_in_hse06_ev": 5.36, "below_conduction_edge_in_hse06_ev": -0.09, "notes_on_hse06": ["Here it lies within the conduction band."]}, {"from_charge": "−1", "to_charge": "0", "above_valence_edge_in_hse06_ev": 2.1, "below_conduction_edge_in_hse06_ev": 3.16}, {"from_charge": "−2", "to_charge": "−1", "above_valence_edge_in_hse06_ev": 4.01, "below_conduction_edge_in_hse06_ev": 1.26}], "u_by_charge_in_hse06_ev": {"0": 2.11, "−1": 1.98}, "states_in_hse06": [{"charge": "+1", "unpaired_electrons": 0, "lowest_of_the_charges_tried_at_fermi_levels": "below 1.74 eV", "formation_energy_in_r2scan_ev": 0.16, "correction_included_in_hse06_ev": 0.36, "bonds_of_the_added_V": "O at 1.59, O at 1.72, O at 1.75, O at 1.77 Å", "unpaired_electrons_tried_in_either_method": [0], "starts": {"HSE06": 1, "r²SCAN": 9}, "largest_force_ev_per_angstrom": 0.022, "relaxed_positions_of_atoms_that_moved_over_0.15_angstrom": {"Na1": [10.14, 8.35, 5.1], "Na9": [5.95, 9.13, 6.26], "Na11": [4.52, 9.6, 8.57], "Na12": [8.09, 10.0, 3.46], "Na16": [10.47, 7.18, 8.64], "Na19": [1.19, 10.26, -0.29], "Na23": [3.91, 8.06, 4.1], "O26": [9.7, 11.0, 4.95], "O33": [3.92, 0.66, 4.98], "O35": [2.52, 9.92, 3.52], "O39": [4.05, -0.12, 2.32], "O51": [10.55, 8.86, 7.2], "O52": [7.88, 8.5, 5.22], "O53": [8.16, 7.84, 9.36], "O56": [0.74, 6.27, 3.12], "O58": [0.51, 9.65, 1.71], "O59": [1.82, 2.14, 5.23], "O60": [11.45, 6.43, 5.57], "O62": [6.12, 7.24, 3.78], "O63": [8.31, 8.64, 1.34], "O65": [0.29, 4.07, 5.93], "O70": [6.31, 7.3, 7.38], "O73": [5.25, 10.14, 3.56], "O77": [9.91, 4.35, 5.15], "O81": [12.07, -0.59, 7.25], "O82": [11.31, 1.51, 5.89], "O83": [7.68, 5.67, 5.13], "O84": [12.21, 11.09, 3.93], "Si86": [8.42, 9.48, -0.02], "Si90": [0.29, 2.72, 4.99], "Si94": [10.98, 4.98, 6.21], "Si98": [0.66, 7.05, 4.47], "Si101": [11.29, -0.12, 5.88], "Si107": [0.86, 9.81, 3.21], "V108": [3.92, 10.93, 3.17]}}, {"charge": "0", "unpaired_electrons": 1, "carriers": "on or beside the defect", "lowest_of_the_charges_tried_at_fermi_levels": "above 1.74 eV and below 3.85 eV", "formation_energy_in_r2scan_ev": 1.49, "bonds_of_the_added_V": "O at 1.64, O at 1.79, O at 1.87, O at 1.88 Å", "atoms_with_most_spin": [{"atom": "V108", "spin": 0.95}], "unpaired_electrons_tried_in_either_method": [1], "starts": {"HSE06": 1, "r²SCAN": 14}, "largest_force_ev_per_angstrom": 0.019, "relaxed_positions_of_atoms_that_moved_over_0.15_angstrom": {"Na1": [10.14, 8.44, 5.04], "Na9": [5.95, 9.16, 6.18], "Na11": [4.54, 9.61, 8.53], "Na12": [7.83, 10.05, 3.52], "Na16": [10.46, 7.19, 8.63], "Na22": [2.49, 4.82, 2.94], "O26": [9.67, 11.03, 4.99], "O33": [3.95, 0.73, 5.08], "O35": [2.54, 9.95, 3.64], "O39": [4.07, -0.12, 2.29], "O44": [3.03, -0.28, 9.04], "O45": [4.16, 3.4, 5.25], "O52": [7.91, 8.47, 5.23], "O53": [8.14, 7.84, 9.35], "O56": [0.75, 6.25, 3.12], "O59": [1.81, 2.18, 5.21], "O60": [11.43, 6.44, 5.55], "O63": [8.29, 8.64, 1.33], "O65": [0.26, 4.09, 5.92], "O70": [6.31, 7.31, 7.34], "O73": [5.46, 10.22, 3.79], "O77": [9.88, 4.36, 5.15], "O81": [12.05, -0.57, 7.26], "O82": [11.29, 1.53, 5.88], "O84": [12.18, 11.09, 3.93], "Si101": [11.27, -0.11, 5.88], "V108": [4.09, 10.92, 3.2]}}, {"charge": "−1", "unpaired_electrons": 2, "carriers": "on or beside the defect", "lowest_of_the_charges_tried_at_fermi_levels": "above 3.85 eV", "formation_energy_in_r2scan_ev": 4.75, "correction_included_in_hse06_ev": 0.25, "bonds_of_the_added_V": "O at 1.71, O at 1.95, O at 1.96, O at 1.96 Å", "atoms_with_most_spin": [{"atom": "V108", "spin": 1.81}], "unpaired_electrons_tried_in_either_method": [0, 2], "starts": {"HSE06": 1, "r²SCAN": 26}, "largest_force_ev_per_angstrom": 0.015, "relaxed_positions_of_atoms_that_moved_over_0.15_angstrom": {"Na2": [2.94, 4.14, 7.23], "Na3": [8.67, 1.39, 6.23], "Na10": [5.74, 3.41, 3.63], "Na12": [5.96, 9.94, 1.62], "Na13": [5.65, 2.32, 6.59], "O26": [9.65, 11.1, 5.31], "O31": [7.39, 2.99, 5.23], "O33": [4.03, 0.98, 5.34], "O35": [2.36, 10.07, 3.84], "O39": [4.14, -0.19, 2.27], "O42": [-0.21, 2.9, 3.47], "O43": [8.52, 3.96, 2.98], "O45": [3.97, 3.65, 5.21], "O50": [0.13, 8.64, 4.14], "O59": [1.75, 2.18, 5.13], "O60": [11.28, 6.4, 5.47], "O73": [5.34, 10.07, 3.79], "O77": [9.76, 4.22, 5.32], "O78": [3.51, 2.25, 3.05], "O84": [11.95, 11.09, 3.93], "Si90": [0.23, 2.75, 4.98], "Si91": [3.3, 1.12, 1.81], "Si94": [10.9, 4.98, 6.21], "Si101": [11.25, -0.05, 6.0], "V108": [3.99, 11.07, 3.43]}}, {"charge": "−2", "unpaired_electrons": 1, "carriers": "on or beside the defect", "formation_energy_in_r2scan_ev": 9.62, "correction_included_in_hse06_ev": 0.98, "bonds_of_the_added_V": "O at 1.68, O at 1.86, O at 1.92 Å", "atoms_with_most_spin": [{"atom": "V108", "spin": 1.47}, {"atom": "Na18", "spin": -0.11, "from_the_added_atom_angstrom": 4.7, "bonds": "O at 2.29, O at 2.37, O at 2.62 Å"}], "other_minima": [{"uncorrected_energy_over_this_in_hse06_ev": -0.23, "unpaired_electrons": 1, "carriers": "some trapped elsewhere in the film"}, {"uncorrected_energy_over_this_in_hse06_ev": -0.21, "unpaired_electrons": 3, "carriers": "some trapped elsewhere in the film"}], "unpaired_electrons_tried_in_either_method": [1, 3], "starts": {"HSE06": 3, "r²SCAN": 26}, "largest_force_ev_per_angstrom": 0.02, "relaxed_positions_of_atoms_that_moved_over_0.15_angstrom": {"Na1": [10.13, 8.29, 5.19], "Na2": [2.87, 4.24, 7.16], "Na3": [8.61, 1.48, 6.19], "Na4": [2.97, -0.66, 6.56], "Na5": [0.85, 0.93, 8.85], "Na6": [0.46, 2.59, 1.33], "Na10": [5.92, 3.21, 3.57], "Na11": [4.51, 9.68, 8.45], "Na12": [7.94, 10.27, 3.68], "Na13": [5.61, 2.33, 6.6], "Na14": [-0.09, 7.56, 1.3], "Na16": [10.49, 7.14, 8.73], "Na17": [10.75, 4.68, 3.0], "Na18": [8.65, 2.05, 1.86], "Na19": [1.31, 10.21, -0.16], "Na20": [11.91, 0.21, 2.69], "Na21": [10.98, 4.51, 9.85], "Na22": [2.63, 4.83, 3.04], "Na23": [4.0, 8.65, 3.88], "O26": [9.49, 11.09, 5.23], "O31": [7.34, 3.26, 5.47], "O33": [4.22, 1.07, 5.16], "O35": [2.26, 9.95, 3.93], "O39": [4.26, -0.09, 2.29], "O42": [-0.14, 2.8, 3.5], "O43": [8.45, 3.95, 3.12], "O44": [3.01, -0.21, 8.92], "O45": [3.81, 3.7, 5.12], "O46": [5.01, 5.09, 2.66], "O48": [1.79, 0.7, 1.4], "O50": [0.07, 8.47, 4.11], "O51": [10.56, 8.81, 7.27], "O52": [7.94, 8.49, 5.21], "O54": [1.99, 4.85, 9.27], "O56": [0.74, 6.09, 3.16], "O58": [0.55, 9.64, 1.79], "O59": [1.78, 1.99, 5.18], "O60": [11.4, 6.29, 5.58], "O62": [6.16, 7.22, 3.73], "O63": [8.27, 8.61, 1.28], "O65": [0.29, 3.98, 5.96], "O70": [6.29, 7.31, 7.31], "O73": [5.69, 10.26, 4.05], "O75": [0.48, 7.01, 9.72], "O76": [10.44, 5.06, 7.75], "O77": [9.82, 4.19, 5.35], "O79": [3.99, 1.76, 0.43], "O81": [12.0, -0.62, 7.29], "O82": [11.25, 1.48, 5.93], "O83": [7.77, 5.74, 5.14], "O84": [11.8, 10.93, 3.92], "Si90": [0.27, 2.61, 5.01], "Si91": [3.27, 1.08, 1.77], "Si94": [10.98, 4.87, 6.28], "Si97": [3.74, 1.05, 9.52], "Si98": [0.6, 6.97, 4.46], "Si101": [11.12, -0.15, 5.96], "Si107": [0.82, 9.77, 3.34], "V108": [4.98, 11.52, 3.19]}}], "notes_on_the_results": {"warnings": ["HSE06 often shares a hole between two O in silica, as at five of our six sites of Al there, where spin resonance finds it on one."]}}